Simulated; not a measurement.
{"material": "Hf0.5Zr0.5O2 with La on 6.25% of the cation sites and W on 3.12% of the cation sites, stress-free", "wanted": "its permittivity, stiffness and piezoelectric constants", "series": ["Hf0.5Zr0.5O2 with 2 X on cation sites and 1 W on cation sites, in a cell of 32 formula units, stress-free: the element X changes", "Fluorite oxides with 2 La on cation sites and 1 W on cation sites, in a cell of 32 formula units, stress-free: the host changes", "Hf0.5Zr0.5O2 with 2n La on cation sites and n W on cation sites, in a cell of 32 formula units, stress-free: the number n changes"], "method": "Plane-wave PAW DFT in our DFT code, at 0 K, in a neutral periodic cell of 32 formula units, Zr15Hf14La2WO64, with a smooth cutoff centred at 570 eV (510 in HSE06). Structures were searched with the learned potential PET-MAD, and relaxed on the forces of r²SCAN+rVV10. The cations are in one fixed quasi-random arrangement. The search for the tetragonal phase leans against forms in which Hf and Zr lose their eighth bond, so such a form can lie lower. The cell's edges are relaxed and its angles held, but for the monoclinic one. Values in r²SCAN, PBEsol, LDA and HSE06 are each relaxed again in that functional, on its own lattice. Gaps are between the last filled and the first empty level on four k-points that include Γ, after a search for lower electronic states. Optical permittivities and Born charges are by perturbation theory, on k-points that our DFT code refines. The ions' harmonic response, the stiffness and the Berry phases are by finite differences on the k-point (¼, ¼, ¼), and in HSE06 on those four points.", "definitions": "Permittivities are relative and at fixed strain, stiffnesses are at fixed field, and piezoelectric constants are the proper ones. All are those of one domain, with no part from moving walls, hopping defects or a change of phase. Axes 1, 2 and 3 are x, y and z, which lie along or near each cell's a, b and c. In the polar phase a is the long axis, and c points along the polarisation as counted from the fluorite structure. The tetragonal phase has a cell like the fluorite's, and its fourfold axis is that of its largest shift, which is usually a. d33f is along c, with the plane across it clamped. A mean is a third of the trace. The effective polar frequency is that at which one vibration with all the Born charges' strength would give the ions' part of the permittivity. The shifts are means along axis 3, for a field or a strain along it, and linearity is tested only there. Coordinations are Hoppe's effective ones.", "known_errors": ["Mean errors of r²SCAN+rVV10 against measurements at room temperature, with marks that were set beforehand: monoclinic and polar fluorites' static permittivity, 17% on 4 values (mark 25%); bulk yttria-stabilised zirconia's static permittivity, 21% on 4 values (mark 20%) and 44% on 1 change with doping, which misses; doped tetragonal and cubic films' static permittivity, 41% on 6 values (mark 25%), which misses; yttria-stabilised zirconia's optical permittivity, 9% on 1 value (mark 10%).", "For HfO2 and its alloys alone, the sizes were off by these amounts: static permittivity −31 to +145% (8 values).", "For ZrO2 and its alloys alone, the sizes were off by these amounts: static permittivity −11 to +27% (6 values); optical permittivity +9% (1 value).", "Laboratories differ by up to about half on these permittivities. Stiffnesses, piezoelectric constants, strained films and uncompensated vacancies weren't checked against measurements.", "Against denser k-meshes, in one or two doped cells, the semilocal permittivities, stiffnesses and e33 moved by 0.2% at most, and the shears' e by under 2%, but the one k-point splits tetragonal HfO2's two equal principal values by up to 6%.", "In 16 polar cells VASP, along our DFT code's patterns of shifts, differed on average by 2.9% in the ions' part of ε33, 3.7% in e33 and 0.6% in C33.", "In 3 doped hafnias, the standard deviation between two or three quasi-random arrangements was 0 to 2% in the monoclinic phase's mean static permittivity, 1 to 5% in the polar one's, 18 to 39% in the tetragonal one's and 7 to 43% in e33.", "In 5 doped zirconias, the standard deviation between two or three quasi-random arrangements was 0 to 1% in the monoclinic phase's mean static permittivity, 1 to 10% in the polar one's, 2 to 7% in the tetragonal one's and 3 to 32% in e33."], "doubts": ["Some of these results are doubtful; see the notes after them."], "phases": {"polar orthorhombic (Pca2₁)": {"mean_static_permittivity": {"r²SCAN+rVV10": 25.2, "r²SCAN": 26.7, "PBEsol": 26.7, "LDA": 24.9, "HSE06": 26.1}, "static_permittivity_11_22_33": {"r²SCAN+rVV10": [21.7, 27.8, 26.3], "r²SCAN": [22.3, 29.8, 28.0], "PBEsol": [23.0, 29.9, 27.2], "LDA": [21.7, 27.6, 25.3], "HSE06": [21.4, 29.1, 27.8]}, "mean_optical_permittivity": {"r²SCAN+rVV10": 4.95, "r²SCAN": 4.91, "PBEsol": 5.39, "LDA": 5.4, "HSE06": 4.58}, "e33_C_per_m2": {"r²SCAN+rVV10": -1.75, "r²SCAN": -1.76, "PBEsol": -1.62, "LDA": -1.79, "HSE06": -1.88}, "e31_C_per_m2": {"r²SCAN+rVV10": -2.12, "r²SCAN": -2.87, "PBEsol": -1.97, "LDA": -1.51, "HSE06": -3.34}, "e32_C_per_m2": {"r²SCAN+rVV10": -1.74, "r²SCAN": -1.94, "PBEsol": -1.62, "LDA": -1.51, "HSE06": -2.06}, "e15_C_per_m2": {"r²SCAN+rVV10": -0.29, "r²SCAN": -0.43, "PBEsol": -0.28, "LDA": -0.18, "HSE06": -0.51}, "e24_C_per_m2": {"r²SCAN+rVV10": 0.66, "r²SCAN": 0.56, "PBEsol": 0.69, "LDA": 0.75, "HSE06": 0.39}, "d33_pm_per_V": {"r²SCAN+rVV10": -2.9, "r²SCAN": -2.3, "PBEsol": -2.7, "LDA": -3.6, "HSE06": -2.5}, "d31_pm_per_V": {"r²SCAN+rVV10": -4.6, "r²SCAN": -9.4, "PBEsol": -4.3, "LDA": -2.0, "HSE06": -14.8}, "d32_pm_per_V": {"r²SCAN+rVV10": -2.0, "r²SCAN": -2.0, "PBEsol": -2.0, "LDA": -1.9, "HSE06": -1.8}, "d15_pm_per_V": {"r²SCAN+rVV10": -3.5, "r²SCAN": -6.1, "PBEsol": -3.5, "LDA": -2.0, "HSE06": -8.9}, "d24_pm_per_V": {"r²SCAN+rVV10": 7.7, "r²SCAN": 6.6, "PBEsol": 8.7, "LDA": 8.9, "HSE06": 3.9}, "d33f_pm_per_V": {"r²SCAN+rVV10": -4.9, "r²SCAN": -4.95, "PBEsol": -4.66, "LDA": -5.0, "HSE06": -5.36}, "C11_C22_C33_GPa": {"r²SCAN+rVV10": [333, 377, 363], "r²SCAN": [274, 367, 362], "PBEsol": [326, 365, 353], "LDA": [372, 387, 364], "HSE06": [238, 369, 367]}, "C23_C13_C12_GPa": {"r²SCAN+rVV10": [127, 103, 133], "r²SCAN": [120, 81, 106], "PBEsol": [126, 106, 133], "LDA": [137, 125, 157], "HSE06": [115, 64, 89]}, "C44_C55_C66_GPa": {"r²SCAN+rVV10": [87, 81, 117], "r²SCAN": [84, 70, 110], "PBEsol": [81, 76, 111], "LDA": [86, 86, 122], "HSE06": [86, 63, 109]}, "Hill_bulk_and_shear_moduli_GPa": {"r²SCAN+rVV10": [199, 102], "r²SCAN": [175, 96], "PBEsol": [196, 97], "LDA": [217, 104], "HSE06": [157, 93]}, "gap_eV": {"r²SCAN+rVV10": 2.97, "r²SCAN": 3.02, "PBEsol": 2.6, "LDA": 2.56, "HSE06": 4.22}, "lattice_constants_A": {"r²SCAN+rVV10": [5.282, 5.083, 5.102], "r²SCAN": [5.303, 5.095, 5.117], "PBEsol": [5.272, 5.076, 5.095], "LDA": [5.223, 5.039, 5.053], "HSE06": [5.296, 5.088, 5.111]}, "what_explains_them_in_r²SCAN+rVV10": {"volume_per_cation_site_A3": 34.24, "density_g_per_cm3": 8.111, "by_element": {"La": {"coordination": 6.8, "bond_A": 2.372, "bader_charge_e": 2.15, "mean_born_charge_e": 4.35, "shift_against_O_pm_per_MV_per_cm": 1.14, "shift_against_O_pm_per_percent_of_strain": -2.36}, "Hf": {"coordination": 6.6, "bond_A": 2.132, "bader_charge_e": 2.73, "mean_born_charge_e": 5.27, "shift_against_O_pm_per_MV_per_cm": 0.87, "shift_against_O_pm_per_percent_of_strain": -1.18}, "Zr": {"coordination": 6.7, "bond_A": 2.147, "bader_charge_e": 2.69, "mean_born_charge_e": 5.35, "shift_against_O_pm_per_MV_per_cm": 0.89, "shift_against_O_pm_per_percent_of_strain": -1.2}, "W": {"coordination": 6.0, "bond_A": 1.959, "bader_charge_e": 3.13, "mean_born_charge_e": 6.61, "shift_against_O_pm_per_MV_per_cm": 0.85, "shift_against_O_pm_per_percent_of_strain": -1.38}, "O": {"coordination": 3.3, "bond_A": 2.134, "bader_charge_e": -1.34, "mean_born_charge_e": -2.65}}, "largest_shear_stress_that_the_held_shape_leaves_GPa": 0.9, "anions'_mean_polar_shift_A": 0.278, "effective_polar_frequency_per_cm": 290, "ions'_part_of_the_permittivity_33": {"linear": 21.4, "between fields of ±1 MV/cm": 21.4}, "with_the_ions_clamped": {"e33_C_per_m2": 0.63, "C33_GPa": 428}, "ions'_part_of_e33_C_per_m2": {"linear": -2.38, "between strains of ±0.5%": -2.39}}}, "tetragonal (P4₂/nmc)": {"mean_static_permittivity": {"r²SCAN+rVV10": 40.0, "r²SCAN": 44.2, "PBEsol": 40.4, "LDA": 39.6, "HSE06": 40.5}, "static_permittivity's_principal_values": {"r²SCAN+rVV10": [23.4, 45.4, 51.2], "r²SCAN": [23.4, 51.2, 58.1], "PBEsol": [25.0, 46.1, 50.2], "LDA": [23.2, 45.4, 50.2], "HSE06": [22.5, 48.5, 50.4]}, "mean_optical_permittivity": {"r²SCAN+rVV10": 4.95, "r²SCAN": 4.91, "PBEsol": 5.4, "LDA": 5.42, "HSE06": 4.58}, "Hill_bulk_and_shear_moduli_GPa": {"r²SCAN+rVV10": [195, 53]}, "gap_eV": {"r²SCAN+rVV10": 3.25, "r²SCAN": 3.27, "PBEsol": 2.9, "LDA": 2.98, "HSE06": 4.51}, "lattice_constants_A": {"r²SCAN+rVV10": [5.203, 5.129, 5.106], "r²SCAN": [5.23, 5.14, 5.118], "PBEsol": [5.185, 5.124, 5.098], "LDA": [5.061, 5.14, 5.063], "HSE06": [5.221, 5.133, 5.113]}, "share_of_Hf_and_Zr_with_eight_bonds_of_those_that_vacancies_allow": {"r²SCAN+rVV10": 0.83, "r²SCAN": 0.83, "PBEsol": 0.76, "LDA": 0.97, "HSE06": 0.72}, "what_explains_them_in_r²SCAN+rVV10": {"volume_per_cation_site_A3": 34.06, "density_g_per_cm3": 8.154, "by_element": {"La": {"coordination": 7.8, "bond_A": 2.418, "bader_charge_e": 2.16, "mean_born_charge_e": 4.28, "shift_against_O_pm_per_MV_per_cm": 2.13}, "Hf": {"coordination": 6.6, "bond_A": 2.134, "bader_charge_e": 2.73, "mean_born_charge_e": 5.31, "shift_against_O_pm_per_MV_per_cm": 1.89}, "Zr": {"coordination": 6.7, "bond_A": 2.155, "bader_charge_e": 2.7, "mean_born_charge_e": 5.4, "shift_against_O_pm_per_MV_per_cm": 1.91}, "W": {"coordination": 4.7, "bond_A": 1.863, "bader_charge_e": 3.09, "mean_born_charge_e": 6.31, "shift_against_O_pm_per_MV_per_cm": 0.98}, "O": {"coordination": 3.2, "bond_A": 2.139, "bader_charge_e": -1.35, "mean_born_charge_e": -2.66}}, "largest_shear_stress_that_the_held_shape_leaves_GPa": 0.5, "anions'_mean_tetragonal_shift_along_a_b_c_A": [0.24, 0.11, 0.03], "effective_polar_frequency_per_cm": 220, "ions'_part_of_the_permittivity_33": {"linear": 45.0, "between fields of ±1 MV/cm": 46.3}}}, "monoclinic (P2₁/c)": {"mean_static_permittivity": {"r²SCAN+rVV10": 20.2, "r²SCAN": 21.1, "PBEsol": 21.1, "LDA": 19.9, "HSE06": 20.6}, "static_permittivity's_principal_values": {"r²SCAN+rVV10": [16.2, 21.2, 23.1], "r²SCAN": [16.9, 21.8, 24.7], "PBEsol": [17.0, 22.0, 24.4], "LDA": [16.0, 20.8, 22.9], "HSE06": [16.5, 20.9, 24.3]}, "mean_optical_permittivity": {"r²SCAN+rVV10": 4.81, "r²SCAN": 4.75, "PBEsol": 5.21, "LDA": 5.23, "HSE06": 4.42}, "Hill_bulk_and_shear_moduli_GPa": {"r²SCAN+rVV10": [150, 86]}, "gap_eV": {"r²SCAN+rVV10": 2.91, "r²SCAN": 2.95, "PBEsol": 2.53, "LDA": 2.5, "HSE06": 4.13}, "lattice_constants_A": {"r²SCAN+rVV10": [5.299, 5.147, 5.24], "r²SCAN": [5.365, 5.177, 5.223], "PBEsol": [5.315, 5.151, 5.222], "LDA": [5.247, 5.104, 5.193], "HSE06": [5.367, 5.179, 5.203]}, "what_explains_them_in_r²SCAN+rVV10": {"angles_deg": [90.0, 90.0, 98.8], "volume_per_cation_site_A3": 35.31, "density_g_per_cm3": 7.867, "by_element": {"La": {"coordination": 6.7, "bond_A": 2.354, "bader_charge_e": 2.14, "mean_born_charge_e": 4.33, "shift_against_O_pm_per_MV_per_cm": 0.59}, "Hf": {"coordination": 6.6, "bond_A": 2.129, "bader_charge_e": 2.72, "mean_born_charge_e": 5.22, "shift_against_O_pm_per_MV_per_cm": 0.61}, "Zr": {"coordination": 6.7, "bond_A": 2.144, "bader_charge_e": 2.68, "mean_born_charge_e": 5.29, "shift_against_O_pm_per_MV_per_cm": 0.6}, "W": {"coordination": 5.9, "bond_A": 1.956, "bader_charge_e": 3.12, "mean_born_charge_e": 6.67, "shift_against_O_pm_per_MV_per_cm": 0.57}, "O": {"coordination": 3.3, "bond_A": 2.134, "bader_charge_e": -1.34, "mean_born_charge_e": -2.62}}, "largest_shear_stress_that_the_held_shape_leaves_GPa": 1.0, "effective_polar_frequency_per_cm": 329, "ions'_part_of_the_permittivity_33": {"linear": 16.3, "between fields of ±1 MV/cm": 16.3}}}}, "changes": {"from": "Hf0.5Zr0.5O2, stress-free", "the polar phase's mean static permittivity": {"r²SCAN+rVV10": 2.3, "r²SCAN": 3.1, "PBEsol": 2.5, "LDA": 2.2, "HSE06": 3.4, "methods_agree_on_the_sign": "yes"}, "the polar phase's e33, in C/m²": {"r²SCAN+rVV10": -0.23, "r²SCAN": -0.39, "PBEsol": -0.18, "LDA": -0.18, "HSE06": -0.53, "methods_agree_on_the_sign": "yes"}, "the polar phase's d33 with its plane clamped, in pm/V": {"r²SCAN+rVV10": -1.02, "r²SCAN": -1.47, "PBEsol": -0.84, "LDA": -0.84, "HSE06": -2.04, "methods_agree_on_the_sign": "yes"}, "the tetragonal phase's mean static permittivity": {"r²SCAN+rVV10": -20.2, "r²SCAN": -33.1, "PBEsol": -23.0, "LDA": -6.6, "HSE06": -22.4, "methods_agree_on_the_sign": "yes"}, "the monoclinic phase's mean static permittivity": {"r²SCAN+rVV10": 1.7, "r²SCAN": 2.3, "PBEsol": 1.7, "LDA": 1.4, "HSE06": 2.5, "methods_agree_on_the_sign": "yes"}}, "r²SCAN+rVV10_structure_of_the_polar_phase": {"cell_A": [[10.565, 0.0, 0.0], [0.0, 10.165, 0.0], [0.0, 0.0, 10.204]], "fractional_positions": {"La": "0.9934 0.9978 0.9993; 0.4941 0.5011 0.4979", "Hf": "0.9833 0.9906 0.4989; 0.0148 0.7567 0.2525; 0.9850 0.4896 0.4997; 0.0198 0.2571 0.7432; 0.7327 0.7645 0.5028; 0.7369 0.2523 0.4955; 0.5084 0.7637 0.7507; 0.5158 0.7612 0.2464; 0.4828 0.4927 0.0002; 0.5130 0.2559 0.7515; 0.2662 0.9892 0.2512; 0.2337 0.7537 0.9975; 0.2298 0.7601 0.4979; 0.2349 0.2620 0.0032", "Zr": "0.0142 0.7545 0.7455; 0.9863 0.4915 0.0017; 0.0180 0.2595 0.2545; 0.7639 0.9910 0.7497; 0.7649 0.9893 0.2535; 0.7373 0.7593 0.0069; 0.7653 0.4894 0.2495; 0.7276 0.2569 0.0018; 0.4821 0.9909 0.9998; 0.4845 0.9949 0.5003; 0.5124 0.2561 0.2489; 0.2633 0.9895 0.7492; 0.2653 0.4894 0.7509; 0.2646 0.4929 0.2484; 0.2374 0.2582 0.4996", "W": "0.7681 0.4882 0.7513", "O": "0.8602 0.8429 0.8662; 0.8808 0.8551 0.6222; 0.8677 0.8554 0.3775; 0.8734 0.8430 0.1331; 0.9278 0.5766 0.8073; 0.8082 0.5836 0.5856; 0.9284 0.5911 0.3258; 0.8163 0.5872 0.0679; 0.8518 0.3634 0.8676; 0.8879 0.3587 0.6268; 0.8678 0.3557 0.3775; 0.8841 0.3570 0.1233; 0.9215 0.1004 0.8017; 0.8158 0.0874 0.5627; 0.9339 0.0897 0.3204; 0.8037 0.0972 0.0810; 0.6149 0.8812 0.8757; 0.6321 0.9092 0.6245; 0.6165 0.8879 0.3772; 0.6313 0.8958 0.1259; 0.6901 0.6332 0.8157; 0.5749 0.6838 0.5845; 0.6763 0.6508 0.3333; 0.5699 0.6592 0.0692; 0.6155 0.3983 0.8695; 0.6565 0.3866 0.6385; 0.6275 0.3801 0.3654; 0.6299 0.3948 0.1208; 0.6743 0.1538 0.8263; 0.5635 0.1692 0.5691; 0.6780 0.1497 0.3266; 0.5589 0.1618 0.0686; 0.3640 0.8552 0.8757; 0.3829 0.8583 0.6265; 0.3648 0.8537 0.3756; 0.3867 0.8551 0.1236; 0.4356 0.5932 0.8200; 0.3051 0.6016 0.5824; 0.4262 0.5962 0.2961; 0.3154 0.5875 0.0604; 0.3682 0.3563 0.8767; 0.3767 0.3457 0.6316; 0.3617 0.3505 0.3669; 0.3821 0.3559 0.1221; 0.4301 0.0893 0.8187; 0.3153 0.0870 0.5679; 0.4334 0.0859 0.3181; 0.3126 0.0881 0.0706; 0.1250 0.8784 0.8631; 0.1298 0.8926 0.6208; 0.1133 0.8946 0.3740; 0.1454 0.8777 0.1330; 0.1719 0.6453 0.8277; 0.0584 0.6605 0.5666; 0.1779 0.6571 0.3252; 0.0614 0.6602 0.0707; 0.1120 0.3852 0.8758; 0.1331 0.3951 0.6241; 0.1156 0.3945 0.3777; 0.1340 0.4058 0.1242; 0.1765 0.1511 0.8295; 0.0681 0.1586 0.5709; 0.1832 0.1553 0.3230; 0.0750 0.1808 0.0825"}}, "notes_on_the_results": {"doubts": ["In PBEsol and HSE06 the tetragonal cell has distorted with the cell's own period, and only 72 to 76% of the Hf and Zr that could have eight bonds keep them. That can halve its permittivity. The other methods are in a less distorted form."]}, "run_times": ["one phase's search with PET-MAD, and its r²SCAN+rVV10 relaxations in our DFT code, 6 runs (96 atoms): 261 to 554 s each on 8 vCPUs (Intel Xeon).", "r²SCAN+rVV10 relaxations and responses to fields and strains, for 3 phases, in our DFT code (96 atoms): 5,155 s on 16 vCPUs (Intel Xeon).", "the phases relaxed again in r²SCAN, in our DFT code, with steps from PET-MAD (96 atoms): 215 s on 8 vCPUs (AMD EPYC).", "r²SCAN relaxations and responses to fields and strains, for 3 phases, in our DFT code (96 atoms): 5,124 s on 16 vCPUs (Intel Xeon).", "the phases relaxed again in PBEsol, in our DFT code, with steps from PET-MAD (96 atoms): 155 s on 8 vCPUs (Intel Xeon).", "PBEsol relaxations and responses to fields and strains, for 3 phases, in our DFT code (96 atoms): 2,194 s on 16 vCPUs (Intel Xeon).", "the phases relaxed again in LDA, in our DFT code, with steps from PET-MAD (96 atoms): 389 s on 8 vCPUs (Intel Xeon).", "LDA relaxations and responses to fields and strains, for 3 phases, in our DFT code (96 atoms): 1,255 s on 16 vCPUs (AMD EPYC).", "HSE06 relaxations and responses to fields and strains, for 3 phases, in our DFT code (96 atoms): 20,750 s on 16 vCPUs (AMD EPYC)."]}